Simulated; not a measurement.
{"formula": "RbKAuP", "space_group": "P2_1/m", "property": "spin–orbit splittings at the band edges", "method": {"name": "r²SCAN with spin–orbit coupling", "program": "dft", "known_error": "In our tests on 11 semiconductors with no atom heavier than tellurium, r²SCAN's split-off energies were typically 5% under the measured ones (in Carrier and Wei, arXiv:cond-mat/0403409), while its gaps are usually too narrow, and its spin splittings have had only one test against measurement (Sakano et al., arXiv:1205.3005)."}, "notes": ["The bands, and so the gap, were made self-consistent with spin–orbit coupling, with no atom moved.", "The crystal has an inversion, which with time reversal keeps every level twofold, so no band's spins are split."], "caution": "The crystal's structure or ground state is in some doubt; see the notes after the results.", "values": {"r²SCAN_gap_without_the_coupling_eV": 1.11, "r²SCAN_gap_with_the_coupling_eV": 1.03, "valence_top_at": "Γ", "conduction_bottom_at": "Γ", "valence_spin_splitting_meV": 0, "valence_spin_splitting_coefficient_α_eV_Å": 0, "conduction_spin_splitting_meV": 0, "conduction_spin_splitting_coefficient_α_eV_Å": 0}, "structure": {"cell": {"a": 6.118, "b": 6.178, "c": 6.346, "beta": 106.31}, "sites": [["Rb", "2e", 0.4625, 0.25, 0.8223], ["K", "2e", 0.8116, 0.25, 0.4883], ["Au", "2a", 0, 0, 0], ["P", "2e", 0.2319, 0.25, 0.2579]], "relaxed_in": "r²SCAN+rVV10", "starting_structure": "a calculated one from the Open Quantum Materials Database"}, "ground_state": {"method": "r²SCAN+rVV10", "program": "dft", "energy_above_hull_meV_per_atom": 3, "magnetic_order": "none"}, "notes_on_the_results": {"notes": ["Without the coupling, neither edge is a threefold level that lies clear of the other bands, so no split-off energy is given.", "The remaining notes are on the crystal's structure and ground state.", "At its size, the gap in r²SCAN+rVV10 is typically 20 to 40% too narrow, by our tests, and can be under half the real one."]}, "run_times": {"this_property": ["r²SCAN single point, 2 runs (8 atoms): 8 s (36 k-points) and 25 s (168 k-points) on 4 vCPUs (Intel Xeon).", "r²SCAN single point with band energies, 2 runs (8 atoms, 36 k-points): 9 s (bands at 5 k-points) and 20 s (bands at 111 k-points) on 4 vCPUs (Intel Xeon).", "r²SCAN+SOC single point with band energies (8 atoms, 36 k-points, with a search for the band edges over many further k-points): 12 s on 16 vCPUs (Intel Xeon).", "Together these used 7.3 vCPU-minutes."]}}